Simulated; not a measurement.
{"formula": "CoPd2Al2", "space_group": "Cmmm", "property": "Bader charges", "method": {"name": "r²SCAN, with Bader's analysis of the density", "program": "our DFT code", "known_error": "In our tests on over 100 crystals, our DFT code's and VASP's mean charges of an element differed by 0.01 e in the median, and by about 0.3 e at most, in perchlorates, where our DFT code's match a calculation with all the electrons."}, "notes": ["A Bader charge is not an oxidation state: in a salt it's usually smaller, and in an alloy it also counts how the atoms share the space.", "Our own script averages the atoms' charges, and gives any maximum of the density on a bond between two like atoms of a non-metal or metalloid to those atoms.", "Electrons between the atoms, as in an electride, count as an atom's unless the density has a maximum there.", "The remaining notes are on the crystal's structure and ground state.", "r²SCAN puts the magnetic metals Cr, Fe and Co too low in energy beside many of their compounds, so one that has been made can seem unstable, most of all where that element is among its competing phases.", "r²SCAN can give a metal moments that are too large, or that the real one lacks, and can choose the wrong order."], "structure": {"cell": {"a": 2.888, "b": 16.483, "c": 2.853}, "sites": [["Co", "2a", 0, 0, 0], ["Pd", "4i", 0, 0.178, 0], ["Al", "4j", 0, 0.4145, 0.5]], "relaxed_in": "r²SCAN", "starting_structure": "a calculated one from the Alexandria database"}, "values": {"mean_charges_e": {"Co": -1.97, "Pd": -1.03, "Al": 2.02}, "mean_basin_volumes_Å3": {"Co": 18.0, "Pd": 19.8, "Al": 5.2}}, "ground_state": {"method": "r²SCAN", "program": "our DFT code", "energy_above_hull_meV_per_atom": 115, "magnetic_order": "antiferromagnetic"}, "run_times": {"this_property": ["Our DFT code, r²SCAN single point with Bader charges (10 atoms, 800 k-points, spin-polarised): 69 s on 16 vCPUs (Intel Xeon)."]}}